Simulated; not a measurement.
{"step": "CH2C(CH)NH* → CH2C(CH)N* + H*", "face": "θ-CuAl₂(101)", "about": "Part of a network of reactions for the thermal atomic layer deposition of CuAl2 on itself. The slab was cut from the crystal at rev-vdW-DF2's lattice (a = 6.044, c = 4.870 Å), and is 6.3 Å thick, with its lowest 42% of atoms held and Al and Cu outermost. In rev-vdW-DF2 its surface energy is 20% above that of the lowest face that was tried, (001), at chemical potentials midway between those of the film's equilibria with its two neighbouring solids. In rev-vdW-DF2's tests of this slab with Cl, CO and an adatom, a finer k-mesh than the energies' moved an energy of adsorption by up to 0.03 eV (2.5%), a wider cell (where the site was the same) by 0.01 eV (1.1%), and more held layers by 0.11 eV (10.4%), where the percentages are of those energies' mean size. By rev-vdW-DF2's static energies this ending would take up more Al even at the film's Al-poor limit, so a lone fragment here binds to a face that would probably be partly covered. The film is taken to be this form of the crystal, though it may grow in another, or be amorphous.", "method": "Plane-wave PAW DFT in our DFT code. rev-vdW-DF2 made the structures and vibrations, from starts that learned potentials proposed, and r²SCAN+rVV10, optB88-vdW and RPBE are single points on those structures. optB88-vdW is close kin to rev-vdW-DF2, so their agreement shows little, and RPBE has no dispersion, so it binds large fragments too weakly. A star marks what is adsorbed. Each fragment is alone in its cell on a clean face, where a film that grows is crowded and rough. Energies are electronic, with no zero-point energy unless they say so. The slab is Al48Cu24, with its lowest 30 atoms held, in a cell of 1.41 nm² by 22.5 Å, with a dipole correction. Its k-mesh is 2×2 shifted for structures and 3×3 shifted for energies, which are extrapolated from a Gaussian smearing of 0.2 eV. Each energy had a search for lower electronic states. rev-vdW-DF2's also tested for a magnet, and the other methods have spin only where it found one. Wavenumbers are with the slab held still, so by the reduced mass the stretch of a bond to one of its atoms is too low, by up to about half where that atom is much the lighter. Reactants and products are each at their lowest found, and apart, from runs that aren't among those timed here. Atoms count as bonded within 1.22 times the sum of their covalent radii plus 0.1 Å, and hollows of different stacking aren't told apart.", "search": "The learned potential PET-MAD began 54 scans and 120 guesses with the bonds half made, and refined the lowest, which it also tried at 72 other places. Another learned potential climbed from 32 copies of the lowest tops. DFT tried 3 of the lowest paths, and a lower one may exist. Moves between sites and conformers are taken to be faster than the step. One calculator jumped between all these structures, which is the likely cause of any warning on its trajectory's energy. This is a second and harder search, whose top is given in place of the first one's.", "known_errors": ["Against 15 barriers of small molecules on Ru, Rh, Ir and NiAl, derived from measurements (three are those of functionals that match molecular beams, one of them RPBE), the mean absolute error was 0.41 eV (46% of the mean size) in rev-vdW-DF2, 0.50 (55%) in r²SCAN+rVV10, 0.35 (39%) in optB88-vdW and 0.16 (18%) in RPBE. On average rev-vdW-DF2 put the 7 from the gas 0.56 eV (77%) too low, the 5 splittings on the surface 0.29 eV (31%) too low and the 3 recombinations 0.28 eV (22%) too high. In rev-vdW-DF2, 29 differences between them of over 0.2 eV (0.87 on average) were 58% off, and 86% had the right sign. So rev-vdW-DF2 missed our pass mark (0.2 eV and 25%, with differences under 50% off and 85% right in sign). RPBE met it. Trends between faces are barely tested. No measured case had a halogen, a precursor or a large ligand, or was on Mo or a silicide.", "A random 162 steps were searched again on PET-MAD alone, about three times as hard and from another seed. In rev-vdW-DF2 its top was over 0.1 eV lower (about 14% of a typical barrier) in 24, and that much higher in 11. Only 10 of the lower ones were converged saddles that lead to the products, and those were at most 0.5 eV lower.", "As a test of the program alone, VASP made r²SCAN+rVV10 single points on the same structures for 1099 steps of smaller fragments without spin. Its barriers differed from our DFT code's by a mean 0.004 eV (0.6% of their mean size), and by at most 0.03."], "outcome": "The top is a saddle that was converged on DFT's forces, with a negative curvature along its mode. DFT relaxations from its two sides gave the structures before and after it. Those could stop at 0.05 eV/Å, so either may be a shelf and no true minimum.", "top_above_the_reactants_eV": {"rev-vdW-DF2": 1.06, "r²SCAN+rVV10": 1.1, "optB88-vdW": 1.07, "RPBE": 1.34, "range": "0.28 eV, 25% of their mean size (0.04 eV without RPBE)"}, "reaction_energy_eV": {"rev-vdW-DF2": -0.45, "r²SCAN+rVV10": -0.55, "optB88-vdW": -0.47, "RPBE": -0.13, "range": "0.42 eV, 105% of their mean size (0.10 eV without RPBE)", "signs": "agree"}, "rates": {"about": "By transition-state theory, at kT/h over the highest in free energy of the top and the two sides, with no tunnelling, diffusion or count of equivalent paths. Where two fragments meet, a constant is per site, and is to be multiplied by both coverages. The adsorbate's atoms vibrate harmonically on a rigid slab, with imaginary modes and those under 50 cm⁻¹ raised to that, which understates the entropy of what is loosely bound.", "°C": [200, 300, 400], "forward": {"rev-vdW-DF2_zero_point_change_to_the_top_eV": -0.21, "rev-vdW-DF2_prefactor_over_the_top_at_300_°C_per_s": "5.2e+12", "log10_rate_constant_per_s": {"rev-vdW-DF2": [3.7, 5.3, 6.5], "r²SCAN+rVV10": [3.2, 4.9, 6.1], "optB88-vdW": [3.5, 5.2, 6.3], "RPBE": [0.7, 2.8, 4.4], "range": [3.0, 2.5, 2.1], "range_without_RPBE": [0.5, 0.4, 0.4]}}, "backward": {"rev-vdW-DF2_zero_point_change_to_the_top_eV": -0.07, "rev-vdW-DF2_prefactor_over_the_top_at_300_°C_per_s": "9.0e+12", "log10_rate_constant_per_s": {"rev-vdW-DF2": [-2.4, 0.3, 2.2], "r²SCAN+rVV10": [-3.9, -0.9, 1.2], "optB88-vdW": [-2.8, 0.0, 2.0], "RPBE": [-2.0, 0.7, 2.6], "range": [1.9, 1.6, 1.4], "range_without_RPBE": [1.5, 1.2, 1.0]}}}, "in_rev-vdW-DF2": {"apart": {"CH2C(CH)NH*": "C to 1 Al and 1 Cu; C to 1 Al; N to 1 Al", "CH2C(CH)N*": "C to 1 Al and 1 Cu; C to 1 Al; N to 3 Al", "H*": "H to 1 Al and 1 Cu"}, "along_the_path": {"before": {"eV_against_the_top_on_the_structures_mesh": -0.64, "parting_N7–H8_Å": 1.04, "bonded": "C to 1 Al and 1 Cu; C to 1 Al; N to 2 Al"}, "top": {"eV_against_the_top_on_the_structures_mesh": 0.0, "parting_N7–H8_Å": 1.49, "bonded": "C to 1 Al and 1 Cu; C to 1 Al; N to 2 Al; H to 1 Al"}, "after": {"eV_against_the_top_on_the_structures_mesh": -1.29, "parting_N7–H8_Å": 2.84, "bonded": "C to 1 Al and 1 Cu; C to 1 Al; N to 3 Al; H to 1 Al and 1 Cu"}}, "at_the_top": {"bonds_to_the_slab_Å": {"C1–Al(s)": [2.02], "C1–Cu(s)": [2.07], "C4–Al(s)": [2.08], "N7–Al(s)": [1.9, 1.94], "H8–Al(s)": [1.9]}, "own_bonds_Å": {"C1–H2": 1.1, "C1–C3": 1.42, "C3–C4": 1.47, "C4–H5": 1.1, "C4–H6": 1.1, "C3–N7": 1.41}, "bader_charge_e": -2.88, "bader_charges_e": {"C1": -0.81, "H2": 0.03, "C3": 0.31, "C4": -0.56, "H5": 0.02, "H6": 0.02, "N7": -1.69, "H8": -0.21}, "work_function_eV": {"clean": 4.6, "with_it": 4.36}, "d_band_centre_of_the_bonded_atoms_when_clean_eV": -3.3, "largest_move_of_a_slab_atom_Å": 0.74, "wavenumbers_cm-1": "1263i 181 278 320 340 370 399 547 612 651 682 773 784 875 921 940 1012 1075 1227 1306 1399 2956 3003 3042", "structure_Å": "C1 0.00 0.00 0.96; H2 0.58 -0.09 1.89; C3 -0.71 1.22 0.84; C4 -0.38 2.42 1.63; H5 -1.25 2.95 2.04; H6 0.39 2.26 2.39; N7 -1.67 1.37 -0.18; H8 -2.93 0.62 0.08; Al(s) -0.11 -1.56 -0.31; Cu(s) 1.40 0.72 -0.39; Al(s) 0.10 3.61 -0.01; Al(s) -0.88 0.85 -1.87; Al(s) -2.90 2.77 -0.56; Al(s) -3.42 -1.21 0.04"}}, "run_times": ["a search for a fragment's poses with the learned potential PET-MAD (80 atoms): 2,249 s on 16 vCPUs (Intel Xeon).", "a search for a step's saddles with the learned potential PET-MAD (80 atoms): 1,064 s on 16 vCPUs (AMD EPYC).", "rev-vdW-DF2 search for a saddle and its ends in our DFT code, with the learned potential PET-MAD choosing the steps (80 atoms): 640 s on 16 vCPUs (AMD EPYC).", "rev-vdW-DF2 relaxation of a slab in our DFT code (72 atoms): 53 s on 16 vCPUs (Intel Xeon).", "rev-vdW-DF2 single point on a slab in our DFT code, with a search for lower electronic states, 3 runs (72 to 80 atoms): 18 to 276 s each on 16 vCPUs (AMD EPYC, Intel Xeon).", "r²SCAN+rVV10 single point on a slab in our DFT code, with a search for lower electronic states, 2 runs (72 to 80 atoms): 152 to 190 s each on 16 vCPUs (Intel Xeon).", "optB88-vdW single point on a slab in our DFT code, with a search for lower electronic states, 2 runs (72 to 80 atoms): 28 to 87 s each on 16 vCPUs (AMD EPYC, Intel Xeon).", "RPBE single point on a slab in our DFT code, with a search for lower electronic states, 2 runs (72 to 80 atoms): 21 to 59 s each on 16 vCPUs (AMD EPYC, Intel Xeon).", "searches for saddles and their ends with a learned potential, and not DFT (80 atoms): 22 s on one shared H100.", "rev-vdW-DF2 force constants of an adsorbate by finite differences in our DFT code, 2 runs (80 atoms): 246 to 277 s each on 16 vCPUs (AMD EPYC)."]}